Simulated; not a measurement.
{"step": "Cu(acac)2* → Cu(acac)* + acac*", "covered_by": "O*, 20 in the cell, or 10.9 a nm²", "abbreviations": {"acac": "acetylacetonate, C5H7O2"}, "face": "θ-CuAl₂(001)", "about": "Part of a network of reactions for the thermal atomic layer deposition of CuAl2 on itself. The slab was cut from the crystal at rev-vdW-DF2's lattice (a = 6.044, c = 4.870 Å), and is 7.1 Å thick, with its lowest 55% of atoms held and Al outermost. In rev-vdW-DF2 it had the lowest surface energy of 29 endings of 9 low-index faces that aren't polar, each in its smallest cell, at chemical potentials midway between those of the film's equilibria with its two neighbouring solids. In rev-vdW-DF2's tests of this slab with Cl, CO and an adatom, a finer k-mesh than the energies' moved an energy of adsorption by up to 0.07 eV (5.8%), a wider cell (where the site was the same) by 0.02 eV (1.8%), and more held layers by 0.10 eV (8.0%), where the percentages are of those energies' mean size. The film is taken to be this form of the crystal, though it may grow in another, or be amorphous.", "method": "Plane-wave PAW DFT in our DFT code. rev-vdW-DF2 made the structures and vibrations, from starts that learned potentials proposed, and r²SCAN+rVV10, optB88-vdW and RPBE are single points on those structures. optB88-vdW is close kin to rev-vdW-DF2, so their agreement shows little. RPBE has no dispersion, so it binds large fragments too weakly, to the slab and to each other. A star marks what is adsorbed. Energies are electronic, with no zero-point energy unless they say so. PET-MAD ran with D3 dispersion. The slab is Al80Cu30, with its lowest 60 atoms held, in a cell of 1.83 nm² by 25 Å, with a dipole correction. Its k-mesh is 2×2 shifted for structures and 3×3 for energies, which are extrapolated from a Gaussian smearing of 0.2 eV. Each energy had a search for lower electronic states. rev-vdW-DF2's also tested for a magnet, and the other methods have spin only where it found one. In a bond or a structure the slab's atoms are marked (s) and the layer's (l), and z is from the slab's highest atom under the layer alone. Atoms count as bonded within 1.22 times the sum of their covalent radii plus 0.1 Å, and hollows of different stacking aren't told apart. Wavenumbers are with the slab held still, so by the reduced mass the stretch of a bond to one of its atoms is too low, by up to about half where that atom is much the lighter. The layer is held still too, so the stretch of a heavy atom's bond to one of its light atoms can be several times too low. The layer's copies are spectators, and whatever the equation names is added to them. Every structure has that same count, which stay whole on the slab but are arranged anew, and its energy is taken against the layer alone, as its own search arranged it, which needn't be the lowest way. What is added can squeeze the spectators into the rest of a small cell, which can cost more than on a wide face at this coverage. Only a metal atom that is added, bare or in a complex, may bond to spectators, and not if one of its ligands is their like. Any other bond to one counts as another species, and so as another step. Whether such a layer would form, or last at a process's temperature, isn't tested here. Each reactant and product is at its lowest found, in a cell of its own with the whole layer. But Cu(acac)2* was sought by landing the free molecule, so a lower form may lie behind a barrier. A path may pass through such a form, and the values still count from the given one.", "the_layer_alone_in_rev-vdW-DF2": {"copies_by_their_bonds": {"O to 3 Al": 16, "O to 2 Al and 1 Cu": 3, "O to 4 Al": 1}, "copies_under_a_slab_atom": 1, "it_rebuilds_the_face": "It moves atoms of the slab by up to about 1.0 Å."}, "search": "The learned potential PET-MAD began 32 scans, tried tops in 80 further arrangements of the spectators, and refined the lowest. DFT tried 2 of its lowest paths, and a lower one may exist. Moves between sites, of the spectators too, are taken to be faster than the step.", "known_errors": ["Against 15 barriers of small molecules on Ru, Rh, Ir and NiAl, derived from measurements (three are those of functionals that match molecular beams, one of them RPBE), the mean absolute error was 0.41 eV (46% of the mean size) in rev-vdW-DF2, 0.50 (55%) in r²SCAN+rVV10, 0.35 (39%) in optB88-vdW and 0.16 (18%) in RPBE. On average rev-vdW-DF2 put the 7 from the gas 0.56 eV (77%) too low, the 5 splittings on the surface 0.29 eV (31%) too low and the 3 recombinations 0.28 eV (22%) too high. In rev-vdW-DF2, 29 differences between them of over 0.2 eV (0.87 on average) were 58% off, and 86% had the right sign. So rev-vdW-DF2 missed our pass mark (0.2 eV and 25%, with differences under 50% off and 85% right in sign). RPBE met it. Trends between faces are barely tested. No measured case had a halogen, a precursor or a large ligand, or was on Mo or a silicide.", "In all 26 whole reactions that were checked against tabulated enthalpies (of metal halides, carbonyls and RuO₄), all four methods put the way from the gaseous precursor to the film too far uphill, by a mean 1.6 to 1.9 eV a molecule (47% to 57% of the mean size). Their spread doesn't show this error, and how it's shared among the steps is unknown.", "That check is of clean faces. Among spectators only two values were checked, water's binding among O on Ru and CO's barrier to burning among O on Rh (with 0.44 of a layer, against the measured 0.5), and the mean absolute error was 0.18 eV (20% of the mean size) in rev-vdW-DF2, 0.33 (37%) in r²SCAN+rVV10, 0.18 (21%) in optB88-vdW and 0.27 (30%) in RPBE. These are too few for a pass.", "A lower arrangement may exist. A fragment that is no step's reactant has seldom had such a start.", "Of 161 random states and tops on covered faces, a search twice as long from another seed found one lower by over 0.1 eV for 29 (18%), by 1.12 eV at most, and only a higher one for 25. It found one for 1 of the 2 that had none.", "In 14 random cases with no spin in the narrower cells, VASP's r²SCAN+rVV10 gave the saddles' heights over their two ends within 0.008 eV of this program's on average (1.0% of their mean size), and 0.04 eV at worst."], "outcome": "On the lowest proposed path DFT couldn't converge this step's saddle, so the barrier is only an estimate, which may be too high or too low. The top is no stationary point: DFT relaxed it with its reacting coordinates held where PET-MAD's path was highest, and with springs on any other bond within the adsorbate that was about to part. ", "top_above_the_reactants_eV": {"clean": {"rev-vdW-DF2": 0.43, "r²SCAN+rVV10": 0.55, "optB88-vdW": 0.45, "RPBE": 0.27}}, "top_above_the_free_molecule_eV": {"clean": {"rev-vdW-DF2": -4.19, "r²SCAN+rVV10": -4.18, "optB88-vdW": -4.51, "RPBE": -1.93}}, "top_above_the_products_eV": {"clean": {"rev-vdW-DF2": 1.92, "r²SCAN+rVV10": 1.95, "optB88-vdW": 2.07, "RPBE": 1.6}}, "reaction_energy_eV": {"covered": {"r²SCAN+rVV10": -1.66, "optB88-vdW": -2.45, "RPBE": -0.77, "signs": "agree"}, "clean": {"rev-vdW-DF2": -1.49, "r²SCAN+rVV10": -1.41, "optB88-vdW": -1.62, "RPBE": -1.33}}, "entrance": "PET-MAD pressed the molecule through the layer onto the slab and lifted it off in several ways, and DFT relaxed only the highest point of the lowest one or two, with the height of its centre held and springs that keep its bonds from stretching far, which can raise it. A point whose layer then moved by over 0.8 Å is passed over, so the easiest way in may be lower. It lay 3.2 Å from the slab, and at -0.77 eV against the free molecule in rev-vdW-DF2. So no clear barrier over the gas was seen, but the potential may hide one further in. The layer moved by up to 0.3 Å in that relaxation, so a point further in may lie higher.", "in_rev-vdW-DF2": {"apart": {"Cu(acac)2*": "Cu to 1 Al; O to 1 Al (×4)", "Cu(acac)*": "Cu to 4 Al and 2 Cu; C to 1 Al; O to 2 Al; O to 1 Al", "acac*": "O to 1 Al; C to 1 Al (×2); O to 2 Al"}, "at_the_top": {"bonds_to_the_slab_Å": {"Cu1–Cu(s)": [2.27], "Cu1–Al(s)": [2.4, 2.49, 2.74], "C6–Al(s)": [2.12], "O7–Al(s)": [1.84, 1.94], "O15–Al(s)": [1.84], "O21–Al(s)": [1.8], "O29–Al(s)": [1.84]}, "own_bonds_Å": {"C2–C6": 1.53, "C6–O7": 1.52, "C6–C8": 1.48, "C8–C10": 1.34, "C10–C11": 1.49, "Cu1–O15": 2.0, "C10–O15": 1.39, "C16–C20": 1.5, "C20–O21": 1.29, "C20–C22": 1.39, "C22–C24": 1.41, "C24–C25": 1.49, "C24–O29": 1.29}, "bader_charge_e": -3.59, "bader_charges_e": {"Cu1": -0.31, "C2": 0.03, "C6": -0.18, "O7": -1.42, "C8": -0.04, "C10": 0.45, "C11": 0.03, "O15": -1.29, "C16": 0.02, "C20": 0.75, "O21": -1.32, "C22": -0.02, "C24": 0.75, "C25": -0.02, "O29": -1.34}, "work_function_eV": {"the_layer_alone": 4.24, "with_it": 3.62}, "to_the_nearest_spectators_Å": ["H4–O(l) 2.31", "H27–O(l) 2.31", "H4–O(l) 2.50"]}}, "notes": ["Cu(acac)2* is bound differently on the clean face (Cu to 4 Al and 1 Cu; O to 1 Al (×3); C to 1 Al; O to 2 Al), so the two faces' values are of unlike states.", "Some of the clean face's values are from a cell of another width.", "On the clean face, the Cu–O distance is already 2.24 Å in the minimum before the saddle, which is past what counts as a bond. ", "Past the top further bonds part, to give Cu* + 2 acac*, so the path doesn't end at the equation's products.", "Where a top lies below the reactants or the products, the barrier is only the rise to the higher of those."], "doubts": ["Some of these results are doubtful; see the notes after them."], "notes_on_the_results": {"doubts": ["Cu(acac)2*, with the layer, moves an atom of the slab by about 1.71 Å, so it doesn't simply lie on the face as that was cut.", "In rev-vdW-DF2 4 of 5 starts of Cu(acac)2* didn't stay as they were. The lowest of those became Cu(acac)* + acac*, 1.03 eV below the given state, which may be short-lived.", "On PET-MAD 13 of 56 starts of Cu(acac)2* broke up, so it may split where it reaches the slab, as most of those starts put it in a ready hole in the layer. Its state is only the lowest that stayed whole.", "Cu(acac)2* on the clean face moves an atom of the slab by 0.89 Å, so it doesn't simply lie on the face as that was cut.", "On PET-MAD 29 of 64 starts of Cu(acac)2* on the clean face broke up, so it may split as it lands. Its state is only the lowest that stayed whole.", "Cu(acac)*, with the layer, moves an atom of the slab by about 1.6 Å, so it doesn't simply lie on the face as that was cut.", "In rev-vdW-DF2 2 of 4 starts of Cu(acac)* didn't stay as they were. The lowest of those moved an atom of the surface by 3.3 Å, 0.54 eV below the given state, which may be short-lived.", "Cu(acac)* on the clean face moves distant atoms of the slab by up to 0.51 Å, so its energy may include a change of the face itself.", "acac*, with the layer, moves an atom of the slab by about 1.61 Å, so it doesn't simply lie on the face as that was cut.", "In rev-vdW-DF2 2 of 4 starts of acac* didn't stay as they were. The lowest of those moved an atom of the surface by 2.0 Å, 0.14 eV below the given state, which may be short-lived.", "acac* on the clean face moves an atom of the slab by 0.8 Å, so it doesn't simply lie on the face as that was cut.", "The top, with the layer, moves an atom of the slab by about 1.65 Å, so it doesn't simply lie on the face as that was cut.", "The clean face's top moves an atom of the slab by 0.88 Å, so it doesn't simply lie on the face as that was cut."]}, "run_times": ["a search for a fragment's layers with the learned potential PET-MAD (145 atoms): 3,817 s on 16 vCPUs (AMD EPYC).", "anneals by molecular dynamics, and relaxations with a learned potential, and not DFT (130 atoms): 143 s on one shared H100.", "relaxations with a learned potential, and not DFT (130 atoms): 1 s on one shared H100.", "rev-vdW-DF2 relaxation of a slab in our DFT code, 5 runs (130 atoms): 97 to 430 s each on 16 vCPUs (AMD EPYC, Intel Xeon).", "rev-vdW-DF2 single point on a slab in our DFT code, with a search for lower electronic states, 4 runs (130 to 159 atoms): 48 to 740 s each on 16 vCPUs (AMD EPYC, Intel Xeon).", "a search for a fragment's poses with the learned potential PET-MAD (139 atoms): 1,261 s on 16 vCPUs (AMD EPYC).", "a search for a step's saddles with the learned potential PET-MAD, 2 runs (139 to 159 atoms): 2,091 to 2,463 s each on 16 vCPUs (AMD EPYC, Intel Xeon).", "a search for a fragment's poses among spectators with the learned potential PET-MAD (159 atoms): 2,700 s on 16 vCPUs (Intel Xeon).", "rev-vdW-DF2 search for a saddle and its ends in our DFT code, with the learned potential PET-MAD choosing the steps (159 atoms): 10,245 s on 16 vCPUs (Intel Xeon).", "r²SCAN+rVV10 single point on a slab in our DFT code, with a search for lower electronic states, 2 runs (130 to 159 atoms): 439 to 498 s each on 16 vCPUs (Intel Xeon).", "optB88-vdW single point on a slab in our DFT code, with a search for lower electronic states, 2 runs (130 to 159 atoms): 148 to 195 s each on 16 vCPUs (AMD EPYC, Intel Xeon).", "RPBE single point on a slab in our DFT code, with a search for lower electronic states, 2 runs (130 to 159 atoms): 74 to 86 s each on 16 vCPUs (AMD EPYC).", "rev-vdW-DF2 force constants of an adsorbate by finite differences in our DFT code, 5 runs (159 atoms): 701 to 2,754 s each on 16 vCPUs (AMD EPYC, Intel Xeon)."]}